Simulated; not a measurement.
{"step": "SiF* → F* + Si*", "face": "CoSi(100)", "about": "Part of a network of reactions for the thermal atomic layer deposition of CoSi on itself. The slab was cut from the crystal at rev-vdW-DF2's lattice (a = 4.419 Å), and is 7.5 Å thick, with its lowest 50% of atoms held and Co and Si outermost. In rev-vdW-DF2 it had the lowest surface energy, by only 1 to 3%, of 29 endings of 6 low-index faces that aren't polar, each in its smallest cell, at chemical potentials midway between those of the film's equilibria with its two neighbouring solids. In rev-vdW-DF2's tests of this slab with Cl, CO and an adatom, a finer k-mesh than the energies' moved an energy of adsorption by up to 0.008 eV (0.5%), a wider cell (where the site was the same) by 0.005 eV (0.3%), and more held layers by 0.01 eV (0.7%), where the percentages are of those energies' mean size. The clean slab has no moment in rev-vdW-DF2, but r²SCAN+rVV10 has a magnetic state that is 20 meV an atom lower, which isn't used.", "method": "Plane-wave PAW DFT in our DFT code. rev-vdW-DF2 made the structures and vibrations, from starts that learned potentials proposed, and r²SCAN+rVV10, optB88-vdW and RPBE are single points on those structures. optB88-vdW is close kin to rev-vdW-DF2, so their agreement shows little, and RPBE has no dispersion, so it binds large fragments too weakly. A star marks what is adsorbed. Each fragment is alone in its cell on a clean face, where a film that grows is crowded and rough. Energies are electronic, with no zero-point energy unless they say so. The slab is Co48Si48, with its lowest 48 atoms held, in a cell of 1.17 nm² by 22.5 Å, with a dipole correction. Its k-mesh is 2×2 shifted for structures and 3×3 for energies, which are extrapolated from a Gaussian smearing of 0.2 eV. Each energy had a search for lower electronic states. rev-vdW-DF2's also tested for a magnet, and the other methods have spin only where it found one. Wavenumbers are with the slab held still, so by the reduced mass the stretch of a bond to one of its atoms is too low, by up to about half where that atom is much the lighter. Reactants and products are each at their lowest found, and apart, from runs that aren't among those timed here. Atoms count as bonded within 1.22 times the sum of their covalent radii plus 0.1 Å, and hollows of different stacking aren't told apart.", "search": "The learned potential PET-MAD began 18 scans and 40 guesses with the bonds half made, and refined the lowest, which it also tried at 24 other places. Another learned potential climbed from 32 copies of the lowest tops. DFT tried 4 of the lowest paths, and a lower one may exist. Moves between sites and conformers are taken to be faster than the step. One calculator jumped between all these structures, which is the likely cause of any warning on its trajectory's energy.", "known_errors": ["Against 15 barriers of small molecules on Ru, Rh, Ir and NiAl, derived from measurements (three are those of functionals that match molecular beams, one of them RPBE), the mean absolute error was 0.41 eV (46% of the mean size) in rev-vdW-DF2, 0.50 (55%) in r²SCAN+rVV10, 0.35 (39%) in optB88-vdW and 0.16 (18%) in RPBE. On average rev-vdW-DF2 put the 7 from the gas 0.56 eV (77%) too low, the 5 splittings on the surface 0.29 eV (31%) too low and the 3 recombinations 0.28 eV (22%) too high. In rev-vdW-DF2, 29 differences between them of over 0.2 eV (0.87 on average) were 58% off, and 86% had the right sign. So rev-vdW-DF2 missed our pass mark (0.2 eV and 25%, with differences under 50% off and 85% right in sign). RPBE met it. Trends between faces are barely tested. No measured case had a halogen, a precursor or a large ligand, or was on Mo or a silicide.", "A random 162 steps were searched again on PET-MAD alone, about three times as hard and from another seed. In rev-vdW-DF2 its top was over 0.1 eV lower (about 14% of a typical barrier) in 24, and that much higher in 11. Only 10 of the lower ones were converged saddles that lead to the products, and those were at most 0.5 eV lower.", "As a test of the program alone, VASP made r²SCAN+rVV10 single points on the same structures for 1099 steps of smaller fragments without spin. Its barriers differed from our DFT code's by a mean 0.004 eV (0.6% of their mean size), and by at most 0.03."], "outcome": "The top is a saddle that was converged on DFT's forces, with a negative curvature along its mode. DFT relaxations from its two sides gave the structures before and after it. Those could stop at 0.05 eV/Å, so either may be a shelf and no true minimum.", "top_above_the_reactants_eV": {"rev-vdW-DF2": 0.72, "r²SCAN+rVV10": 1.02, "optB88-vdW": 0.66, "RPBE": 0.76, "range": "0.36 eV, 46% of their mean size (0.36 eV without RPBE)"}, "reaction_energy_eV": {"rev-vdW-DF2": 0.09, "r²SCAN+rVV10": 0.15, "optB88-vdW": 0.06, "RPBE": 0.08, "range": "0.09 eV, of values near zero (0.09 eV without RPBE)", "signs": "agree"}, "rates": {"about": "By transition-state theory, at kT/h over the highest in free energy of the top and the two sides, with no tunnelling, diffusion or count of equivalent paths. Where two fragments meet, a constant is per site, and is to be multiplied by both coverages. The adsorbate's atoms vibrate harmonically on a rigid slab, with imaginary modes and those under 50 cm⁻¹ raised to that, which understates the entropy of what is loosely bound.", "°C": [200, 300, 400], "forward": {"rev-vdW-DF2_zero_point_change_to_the_top_eV": -0.04, "rev-vdW-DF2_prefactor_over_the_top_at_300_°C_per_s": "4.2e+12", "log10_rate_constant_per_s": {"rev-vdW-DF2": [5.3, 6.6, 7.5], "r²SCAN+rVV10": [2.1, 4.0, 5.3], "optB88-vdW": [5.9, 7.1, 8.0], "RPBE": [4.9, 6.3, 7.2], "range": [3.8, 3.1, 2.7], "range_without_RPBE": [3.8, 3.1, 2.7]}}, "backward": {"rev-vdW-DF2_zero_point_change_to_the_top_eV": -0.02, "rev-vdW-DF2_prefactor_over_the_top_at_300_°C_per_s": "3.9e+12", "log10_rate_constant_per_s": {"rev-vdW-DF2": [6.1, 7.2, 8.0], "r²SCAN+rVV10": [3.6, 5.2, 6.3], "optB88-vdW": [6.3, 7.4, 8.2], "RPBE": [5.5, 6.8, 7.7], "range": [2.7, 2.2, 1.9], "range_without_RPBE": [2.7, 2.2, 1.9]}}}, "in_rev-vdW-DF2": {"apart": {"SiF*": "Si to 2 Co and 2 Si", "F*": "F to 1 Si", "Si*": "Si to 3 Co and 2 Si"}, "along_the_path": {"before": {"eV_against_the_top_on_the_structures_mesh": -0.5, "parting_F1–Si2_Å": 1.61, "bonded": "Si to 3 Co and 2 Si"}, "top": {"eV_against_the_top_on_the_structures_mesh": 0.0, "parting_F1–Si2_Å": 1.86, "bonded": "F to 1 Si; Si to 2 Co and 2 Si"}, "after": {"eV_against_the_top_on_the_structures_mesh": -0.6, "parting_F1–Si2_Å": 3.79, "bonded": "F to 1 Si; Si to 2 Co and 2 Si"}}, "at_the_top": {"bonds_to_the_slab_Å": {"F1–Si(s)": [2.02], "Si2–Si(s)": [2.39, 2.83], "Si2–Co(s)": [2.5, 2.51]}, "own_bonds_Å": {"F1–Si2": 1.86}, "bader_charge_e": -0.24, "bader_charges_e": {"F1": -0.89, "Si2": 0.65}, "work_function_eV": {"clean": 4.79, "with_it": 4.96}, "d_band_centre_of_the_bonded_atoms_when_clean_eV": -1.05, "largest_move_of_a_slab_atom_Å": 0.29, "wavenumbers_cm-1": "135i 115 140 166 282 413", "structure_Å": "F1 0.00 0.00 1.85; Si2 0.95 -1.56 1.46; Si(s) 0.45 0.86 0.08; Si(s) 1.01 -1.67 -0.93; Co(s) -0.39 -3.14 0.05; Co(s) 2.53 -0.26 0.04"}}, "run_times": ["a search for a fragment's poses with the learned potential PET-MAD (98 atoms): 219 s on 16 vCPUs (AMD EPYC).", "a search for a step's saddles with the learned potential PET-MAD (98 atoms): 1,629 s on 16 vCPUs (Intel Xeon).", "rev-vdW-DF2 search for a saddle and its ends in our DFT code, with the learned potential PET-MAD choosing the steps, 2 runs (98 atoms): 437 to 1,000 s each on 16 vCPUs (AMD EPYC, Intel Xeon).", "rev-vdW-DF2 relaxation of a slab in our DFT code (96 atoms): 26 s on 16 vCPUs (AMD EPYC).", "rev-vdW-DF2 single point on a slab in our DFT code, with a search for lower electronic states, 3 runs (96 to 98 atoms): 20 to 420 s each on 16 vCPUs (AMD EPYC).", "r²SCAN+rVV10 single point on a slab in our DFT code, with a search for lower electronic states, 2 runs (96 to 98 atoms): 140 to 280 s each on 16 vCPUs (AMD EPYC).", "optB88-vdW single point on a slab in our DFT code, with a search for lower electronic states, 2 runs (96 to 98 atoms): 38 s each on 16 vCPUs (AMD EPYC).", "RPBE single point on a slab in our DFT code, with a search for lower electronic states, 2 runs (96 to 98 atoms): 33 to 43 s each on 16 vCPUs (AMD EPYC).", "searches for saddles and their ends with a learned potential, and not DFT (98 atoms): 18 s on one shared H100.", "rev-vdW-DF2 force constants of an adsorbate by finite differences in our DFT code (98 atoms): 554 s on 16 vCPUs (Intel Xeon)."]}